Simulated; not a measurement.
{"formula": "Ca8Pt2Au3", "space_group": "Cmmm", "property": "optical response and colour of a metal", "method": {"name": "r²SCAN", "program": "dft", "known_error": "In our tests on 21 metals, its reflectance near 633 nm missed the measured one by 4 percentage points in the median, but by 19 to 28 in copper, TiN and AuAl₂, and in an earlier test by 38 in VN."}, "notes": ["The spectrum is that of independent particles, without local fields or spin–orbit coupling. The free electrons' damping isn't calculated, but taken as 0.1 eV. The transitions between bands are smeared by 0.1 eV, and their lifetimes, which would smooth peaks and dips, are left out.", "A reflectance is a flat surface's at normal incidence, and the colour is that of its mirror reflection in daylight. They and ε are means over polarisations. The film is free-standing and has that mean ε, and the sunlight is AM1.5G. The sphere is far smaller than the wavelength, and a value for a range is a mean over photon energy.", "r²SCAN puts the filled d bands of Au too high, so any transitions from them begin too low, in a true metal by some tenths of an eV.", "The lowest plasmon is taken as the first energy at which ε₁ rises through zero with an ε₂ under 2, or under 5 if that zero is sharp. The strongest peak of energy loss can lie far higher. Over 8 eV ε₁ often grazes zero, so the plasmon can be many eV wide, and another zero could have counted. Its energy hasn't been tested against measurement."], "structure": {"cell": {"a": 10.025, "b": 14.11, "c": 5.004}, "sites": [["Ca", "4i", 0, 0.1287, 0], ["Ca", "4i", 0, 0.3722, 0], ["Ca", "8q", 0.2488, 0.128, 0.5], ["Pt", "4j", 0, 0.2504, 0.5], ["Au", "2c", 0.5, 0, 0.5], ["Au", "4g", 0.2478, 0, 0]], "relaxed_in": "r²SCAN", "starting_structure": "a calculated one from the Alexandria database"}, "values": {"unscreened_plasma_energy_of_free_electrons_eV": 2.64, "polarisation_of_plasmon_and_onset": "none, as they are those of the mean ε", "lowest_plasmon_eV": 10.48, "interband_onset_eV": null, "reflectance_percent": {"450 nm": 54, "550 nm": 66, "633 nm": 70, "650 nm": 70}, "permittivity_at_633_nm": {"ε1": -11, "ε2": 9.9}, "interband_ε2": {"0.5 eV": 68, "0.75 eV": 52, "1 eV": 29, "1.25 eV": 29, "1.5 eV": 22, "2 eV": 9.0, "3 eV": 3.7, "5 eV": 4.3}, "plasmonic_quality_−ε1/ε2_at_633_nm": 1.1, "colour_CIELAB": {"L*": 85, "a*": 1, "b*": 12, "C*": 12}, "sunlight_absorbed_by_an_opaque_piece_percent": 36, "daylight_through_a_10_nm_film_percent": 49, "width_of_hyperbolic_range_eV": 0.0, "absorption_of_a_small_sphere_in_water_um2_per_um3": {"400 to 700 nm": 45, "700 to 1350 nm": 5.4}, "mean_interband_ε2_from_800_to_2500_nm": 38}, "ground_state": {"method": "r²SCAN", "program": "dft", "energy_above_hull_meV_per_atom": 56, "magnetic_order": "none"}, "notes_on_the_results": {"notes": ["The free electrons' plasma energy is 2.64 eV (2.7 along a, 2.6 along b and 2.6 along c). The mean ε₁ first rises through zero at 3.31 eV, but with an ε₂ of 2.9 that is too damped to count as a plasmon. With such a loss a zero counts only if its width is under a fifth of its energy, and this one's width is 0.83 eV. The lowest zero that is sharp, or has little loss, is the plasmon at 10.48 eV.", "Up to 8 eV, the mean ε₂ of the transitions between bands has a local peak of 5.0 at 5.3 eV. It is already over 1 at 0.3 eV, the lowest energy that is looked at, so no onset is given. A clear window, in which it stays under 1 just above the plasmon, is looked for only where the plasmon lies under 5 eV.", "Between 0.5 and 5 eV, a small sphere of it in water absorbs with its most prominent peak at 2.79 eV, where its cross-section for each volume is 94 μm² per μm³ and ε is −3.3 + 2.5i for the polarisation that absorbs most. The sphere's plasmon needs ε₁ near −3.5 and a small ε₂.", "From 3.09 eV to 3.73 eV, ε₁ is negative for one polarisation and positive for another, and that is the widest of several such stretches. But to count as hyperbolic it has to be larger in size than ε₂ in both, and no such range is 0.05 eV wide. Within that stretch it comes nearest at 3.38 eV, where ε is 1.6 + 2.8i along a, −1.6 + 2.7i along b and 1.4 + 3.7i along c."]}, "run_times": {"this_property": ["r²SCAN single point with independent-particle optics (13 atoms, 180 k-points, 90-point k-mesh for the optics, 237 bands, k·p interpolation between the k-points): 4.2 min on 4 vCPUs (Intel Xeon)."]}}